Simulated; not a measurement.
{"formula": "SrAl2GeO6", "space_group": "C2/c", "property": "point defect", "of": {"defect": "Sr vacancy"}, "method": {"name": "DD-RSH-CAM supercell at one k-point, with the atoms held where r²SCAN left them after a search in PBEsol, and corrected for its size", "program": "VASP 6.6.1, with our DFT code for the band gap and the permittivities, and pydefect 0.10.1 for the correction"}, "notes": ["Charges from +2 to −2 were calculated, in a supercell of 80 atoms whose images lie 10.2 Å apart. There, at one mean-value k-point, away from Γ, VASP relaxed 37 defect structures with PBEsol, and then, with r²SCAN, the best at each charge that the defect held. A relaxation stops, often at its first step in the second functional, once it is predicted to gain under 4 meV more in the first or 8 meV in the second, and that gain is counted. One that runs out of steps may have up to 50 meV left. The size correction (after Kumagai and Oba) uses a static permittivity of 6.3 to 8.3 by axis.", "Only the nearest neighbours are listed, so longer bonds may be left out.", "In our tests on nine oxides of Zn, Cd or main-group metals, DD-RSH-CAM's gap was always wider than the measured one, by 0.7 eV on average. So this gap may be too wide, and levels may lie nearer one edge or both than is given.", "The remaining notes are on the crystal's structure and ground state.", "The gap in r²SCAN is typically 20 to 30% too narrow, by our tests."], "caution": "Some of these results are doubtful; see the notes after them.", "values": {"host_band_gap_eV": 8.13, "stable_charges": null, "transition_levels": [{"charges": "+2/0", "above_valence_band_eV": null, "below_conduction_band_eV": null}, {"charges": "0/-1", "above_valence_band_eV": 2.27, "below_conduction_band_eV": 5.86}, {"charges": "-1/-2", "above_valence_band_eV": 3.18, "below_conduction_band_eV": 4.95}]}, "structure": {"cell": {"a": 9.625, "b": 10.931, "c": 5.618, "beta": 110.07}, "sites": [["Sr", "4e", 0, 0.1542, 0.25], ["Al", "8f", 0.2362, 0.08, 0.8419], ["Ge", "4e", 0, 0.6947, 0.25], ["O", "8f", 0.0779, 0.3739, 0.0439], ["O", "8f", 0.1354, 0.2117, 0.698], ["O", "8f", 0.179, 0.0229, 0.0849]], "relaxed_in": "r²SCAN", "starting_structure": "a calculated one from the Alexandria database"}, "ground_state": {"method": "r²SCAN", "program": "our DFT code", "energy_above_hull_meV_per_atom": 60, "magnetic_order": "none"}, "notes_on_the_results": {"notes": ["VASP then ran DD-RSH-CAM on five of the defect's structures and on the perfect cell, with the atoms held. Those are the states that were stable in r²SCAN or might become so, and the hybrid hasn't tested any other charge. The valence-band top is the perfect cell's highest level, moved by r²SCAN's step from its k-point to the true top, and the gap of 8.1 eV is DD-RSH-CAM's by our DFT code. DD-RSH-CAM's share of exact exchange falls from 100% at short range to 37% at long range, which is the inverse of the crystal's electronic permittivity, and is half way between at 0.4 Å.", "As the Fermi level rises through the gap, the defect's charge seems to go from +2 to 0, then −1, then −2. (+2/0) isn't settled: at a charge of +1, no state was found that holds its electron, but with a calculated band mass of 0.45 free-electron masses that would be bound too tightly for a hydrogen-like model. Whatever that state's energy, the charges +2 and 0 cross 1.62 eV above the valence-band top and 6.51 eV below the conduction-band bottom. The charge of 0 may not be stable at all, since the state at a charge of +1 may lie lower. (0/−1) lies 2.27 eV above the valence-band top and 5.86 eV below the conduction-band bottom. (−1/−2) lies 3.18 eV above the valence-band top and 4.95 eV below the conduction-band bottom.", "Counting from the valence-band top, the study from r²SCAN's energies, in HSE06's gap of 5.6 eV, has (0/−1) not settled; (−1/−2) at 2.16 eV. That puts (−1/−2) 3.45 eV below HSE06's conduction-band bottom. That study's energy at a charge of −1 isn't plain r²SCAN's, whose self-interaction tends to spread a carrier. The trapped hole's energy is taken from its orbital, as calculated in the same structure without that carrier.", "At a charge of −2, its 8 nearest O (at first 2.49 to 2.88 Å away) move by up to 0.3 Å outwards. At a charge of −1, with one unpaired electron and 80% of the atoms' spin on one O, its 8 nearest O (at first 2.49 to 2.88 Å away) move by up to 0.2 Å outwards. At a charge of 0, one O atom nearby moves 1.4 Å, and then has 1 Ge at 1.84 Å and 2 Al at 1.85 to 1.91 Å, while 2 other O atoms move 0.7 to 1.1 Å, and two O have formed a bond of 1.51 Å. At a charge of +2, one O atom nearby moves 1.6 Å, and then has 1 O at 1.59 Å and 1 Al at 1.86 Å, while one other O atom moves 1.1 Å towards the site, and two O have formed a bond of 1.50 Å.", "At a charge of +2, DD-RSH-CAM leaves a force of 3.1 eV/Å, net of any in the perfect cell, on an atom, so that state might gain up to some tenths of an eV by relaxing. With self-interaction taken out, the study in r²SCAN traps a hole 2.16 eV from the valence-band top, at a charge of −1. Methods can differ by half an eV or more on such a carrier, even on one structure.", "At a charge of 0 at least one starting structure didn't settle, or rearranged the whole cell, and is left out. At a charge of 0 or above, the vacancy's holes can bond the anions around it in many ways. So further starting structures brought those anions together, or moved one towards the empty site. The most promising new structures, if any, were also relaxed in r²SCAN, and count where it finds them clearly lower. A still lower one isn't ruled out."], "on_the_method": {"known_error": "This sort of defect wasn't checked systematically, but donors' levels deeper than 0.1 eV were 0.4 eV from measured ones on average, and anion vacancies' 0.2 eV."}}, "run_times": {"this_property": ["Our DFT code, r²SCAN DFPT permittivity and Born charges with their ground state (20 atoms, 36 k-points, further k-points of its own for the field's response): 18 s on 16 vCPUs (AMD EPYC).", "Our DFT code, RPA@r²SCAN dielectric matrix at one q-point with its ground state (20 atoms, 2 k-points, 1,158 empty bands, 150 eV screening cutoff): 34 s on 16 vCPUs (Intel Xeon).", "Our DFT code, DD-RSH-CAM single point (20 atoms, 24 k-points): 64 s on 16 vCPUs (Intel Xeon).", "Our DFT code, r²SCAN single point (20 atoms, 36 k-points): 25 s on 4 vCPUs (Intel Xeon).", "Our DFT code, HSE06 single point (20 atoms, 24 k-points): 62 s on 16 vCPUs (Intel Xeon).", "Our DFT code, r²SCAN single point with band energies (20 atoms, 75 k-points, bands at 4 k-points): 32 s on 4 vCPUs (Intel Xeon).", "Our DFT code, r²SCAN DFPT Γ-point phonons, permittivity and Born charges with their ground state (20 atoms, 36 k-points, further k-points of its own for the field's response): 82 s on 16 vCPUs (Intel Xeon).", "pydefect, finite-size charge corrections, 40 runs: 1 to 5 s each on 4 vCPUs, summing to 98 s.", "Its runs, timed or not, include those on the perfect crystal, and the semilocal search for the defect's structures."]}}